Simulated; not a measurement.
{"formula": "LuNi0.75Mn0.25O3", "space_group": "Pnma", "property": "random alloy", "of": {"alloy": "LuNi1-xMnxO3", "x": 0.25}, "method": {"name": "r²SCAN+U (U = 1.7 eV on Mn and 2.4 eV on Ni) on a special quasirandom cell of 80 atoms, at 0 K and without the entropy of mixing", "program": "The DFT code, and icet 4.0 for the arrangement", "known_error": "We have no test on such alloys, and in our tests on eight alloys of two metals, the mixing energy missed the measured or fitted one by 17 meV per atom on average, and by 48 in Cu–Au."}, "notes": ["In our tests two codes' mixing energies differed by up to 1.3 meV per atom, which here would be 0.03 eV in the interaction parameter.", "r²SCAN+U can choose the wrong magnetic order for an end member, or give one to a crystal that really has none.", "The cell holds only 4 Mn atoms, so it is a rough stand-in for a random alloy.", "The distances are means over each shared site's 6 nearest atoms.", "The formation energy is relative to hcp Lu (ferromagnetic in r²SCAN, unlike the real metal; the moments lower that metal by about 25 meV per Lu atom), Mn's fitted energy, Ni's fitted energy and O₂'s fitted energy."], "caution": "Some of these results are doubtful; see the notes after them.", "structure": {"cell": {"a": 5.504, "b": 7.395, "c": 5.119}, "sites": [["Lu", "4c", 0.0781, 0.25, 0.4776], [{"Ni": 0.75, "Mn": 0.25}, "4a", 0, 0, 0], ["O", "4c", 0.4623, 0.25, 0.6148], ["O", "8d", 0.1928, 0.5572, 0.6903]], "relaxed_in": "r²SCAN+U", "starting_structure": "one between the relaxed LuNiO3 and LuMnO3, both begun in the structure of LuNiO3, which is a measured one from the Crystallography Open Database"}, "values": {"mixing_energy_meV_per_atom": -35.1, "interaction_parameter_eV_per_shared_site": -0.937, "formation_energy_eV_per_atom": -2.647, "net_spin_moment_μB_per_atom": 0.35, "mean_sizes_of_spin_moments_in_atomic_spheres_μB": {"Mn": 2.69, "Ni": 1.31}, "density_g_per_cm3": 8.95, "volume_Å3_per_atom": 10.42, "volume_above_vegards_law_percent": -0.4, "mean_nearest_neighbour_distances_Å": {"Ni–O": 1.98, "Mn–O": 1.92}}, "ground_state": {"method": "r²SCAN+U", "program": "dft", "energy_above_hull_meV_per_atom": 12}, "notes_on_the_results": {"notes": ["The cell has no gap in r²SCAN+U, so HSE06 wasn't run.", "Among measured and predicted phases the hull is of LuNiO3 (P2_1/c) and Lu2NiMnO6 (P2_1/c), and lies 47 meV per atom below the end members in this structure, from which the mixing energy is taken.", "The mixing energy takes the end members on the cell's own k-points, and would be −35.1 meV per atom with them on their usual meshes. In our tests on small cells of metals, the k-points left errors of up to 4 meV per atom in the mixing energy.", "The cell's spins were started in the ferromagnetic order that was found for LuNiO3, but any on Mn as they lie in LuMnO3, with its ions' orbitals filled as in the end members. No other start was tried, so a lower state may exist, and a real alloy's spins may be disordered. The mixing energy is taken from each end member's own lowest state, which for LuMnO3 is ferromagnetic.", "The cell comes out as a metal with its U, which suits insulators: a U favours moments, and an order of charges or orbitals that would open a gap can be missed.", "The structure is the supercell's average, in LuNiO3's symmetry, and the atoms lie up to 0.11 Å from its sites. A learned potential took the relaxation's first steps, and DFT finished it.", "Another structure of this formula, one built by analogy with a form of Nd₄Ni₃MnO₁₂, in space group P-1, lies 11 meV per atom below the crystal. That structure has a formation energy of −2.658 eV per atom and 10.4 Å³ per atom, and is listed with 20 atoms in its primitive cell. On its own mesh of k-points, that structure's gap is 0.7 eV in r²SCAN+U (a full calculation may find another magnetic order, and a gap that differs by about 1 eV)."]}, "run_times": {"this_property": ["r²SCAN+U single point, 21 runs (20 atoms): from 13 s (24 k-points, spin-polarised, light settings) to 46 s (48 k-points, spin-polarised) on 4 vCPUs (AMD EPYC), summing to 10 min.", "r²SCAN+U single point, 22 runs (spin-polarised): from 13 s (20 atoms, 96 k-points, light settings) to 87 s (40 atoms, 96 k-points) on 16 vCPUs (AMD EPYC), summing to 14 min.", "r²SCAN+U search for the lowest filling of the orbitals, 7 runs (20 atoms, spin-polarised, light settings): from 22 s to 46 s (both of those: 12 k-points) on 4 vCPUs, summing to 4.4 min.", "r²SCAN+U relaxation, 8 runs (spin-polarised): from 15 s (20 atoms, 54 k-points, 6 steps) to 3.6 min (40 atoms, 48 k-points, 12 steps) on 16 vCPUs (AMD EPYC), summing to 9.7 min.", "r²SCAN+U single point, 5 runs (spin-polarised, light settings): from 31 s (20 atoms, 96 k-points) to 2.2 min (40 atoms, 48 k-points) on 16 vCPUs (AMD EPYC), summing to 6.0 min.", "r²SCAN+U single point with band energies, 3 runs (20 atoms, 192 k-points, spin-polarised): from 26 s (bands at 15 k-points) to 43 s (bands at 201 k-points) on 16 vCPUs (AMD EPYC), summing to 1.8 min.", "The learned potential PET-OMat, first guess at the structure, which DFT may not use (20 atoms): 8 s on 4 vCPUs (Intel Xeon).", "r²SCAN+U single point, 14 runs (20 atoms, spin-polarised): from 21 s (24 k-points, light settings) to 83 s (96 k-points, light settings) on 4 vCPUs (Intel Xeon), summing to 10 min.", "r²SCAN+U single point, 29 runs (spin-polarised): from 10 s (20 atoms, 96 k-points, light settings) to 24 min (80 atoms, 5×5×5 k-mesh) on 16 vCPUs, summing to 52 min.", "r²SCAN+U relaxation, 7 runs (spin-polarised): from 18 s (20 atoms, 48 k-points, 6 steps) to 9.4 min (80 atoms, 3×3×3 k-mesh, 6 steps) on 16 vCPUs, summing to 15 min.", "r²SCAN+U single point with band energies, 3 runs (20 atoms, 200 k-points, spin-polarised): from 15 s (bands at 11 k-points) to 50 s (bands at 125 k-points) on 16 vCPUs (Intel Xeon), summing to 1.7 min.", "The learned potential PET-OMat, relaxations of the shaken end members, with the choice of their supercell (80 atoms): 39 s on 4 vCPUs (Intel Xeon).", "icet and the learned potential PET-OMat, search for a special quasirandom structure, and its relaxation to start DFT from (80 atoms): 37 s on 4 vCPUs (Intel Xeon).", "Together these used 28 vCPU-hours.", "Its runs, timed or not, include those on its pure end members."]}}